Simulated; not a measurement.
{"formula": "CsPb2Br5", "space_group": "I4/mcm", "property": "the elastic constants, and the bulk, shear and Young's moduli", "method": {"name": "small strains, starting from the crystal as relaxed in vdW-DF2", "program": "VASP 6.6.1", "run_in": "vdW-DF2", "as_run": ["VASP strained the relaxed crystal, in vdW-DF2."], "by_quantity": ["bulk modulus: vdW-DF2, Hill's mean"], "in_general": "The cell is strained slightly along each independent direction, its atoms are relaxed, and the elastic constants are read from the stresses, in the ground state's own method and magnetic order. The moduli are Hill's means for a dense polycrystal at 0 K. They say how a perfect crystal gives at first, and nothing of when it yields or breaks. Our DFT code, VASP or ABINIT gives the forces and stresses, and our own scripts fit the constants to them. Outside our DFT code they also relax the atoms, and they correct VASP's stress for its cutoff."}, "notes": ["VASP strained the relaxed crystal, in vdW-DF2."], "values": {"bulk_modulus_in_GPa": 15, "shear_modulus_in_GPa": 8, "Young's_modulus_in_GPa": 20}, "structure": {"cell": {"a": 8.835, "c": 15.433}, "sites": [["Cs", "4a", 0, 0, 0.25], ["Pb", "8h", 0.1699, 0.6699, 0], ["Br", "4c", 0, 0, 0], ["Br", "16l", 0.1524, 0.6524, 0.3681]], "relaxed_in": "vdW-DF2", "starting_structure": "a calculated one from the Materials Project"}, "notes_on_the_results": {"notes": ["Elastic constants in GPa (atoms relaxed under strains of about 1%, x along a and y in the plane of a and b): C₁₁ = 28.0, C₁₂ = 19.6, C₁₃ = 8.1, C₃₃ = 17.7, C₄₄ = 8.0, C₆₆ = 13.8.", "A polycrystal, by Hill's mean: bulk modulus 15.1 GPa, shear modulus 7.9 GPa, Young's modulus 20.1 GPa, Poisson's ratio 0.28."]}, "run_times": {"this_calculation": ["The learned potential PET-OMat, finite-difference Hessian to precondition DFT's relaxation, 5 runs (16 atoms): 12 to 15 s each on 4 vCPUs (Intel Xeon), summing to 66 s.", "VASP, vdW-DF2 relaxation in a fixed cell for the elastic constants, 5 runs (16 atoms, 32 k-points): from 4.5 min (3 steps) to 15 min (7 steps) on 32 vCPUs (AMD EPYC), summing to 40 min.", "Together these used 22 vCPU-hours."]}}